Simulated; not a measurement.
{"material": "amorphous Si₆₃Al₃₇ oxynitride with 17% N", "family": "silicate glasses and oxynitrides", "design": {"base": "Si", "second": "Al", "second_percent": 37, "third": null, "third_percent": 0, "fourth": null, "fourth_percent": 0, "nitrogen": 17}, "nominal_atomic_percent": {"Al": 13.84, "N": 10.64, "O": 51.95, "Si": 23.57}, "method": "One cell of this glass, which learned potentials quenched from the melt and DFT then relaxed. One cell's values scatter about the glass's. Springs kept the hot anions from pairing. So fast a quench leaves more disorder than a real glass has, and the composition may really crystallise or unmix. VASP then calculated the cells in r²SCAN+rVV10 at one k-point, without spin. A cell counts as relaxed if no force is over 0.15 eV/Å. A learned potential proposes how the ions follow a strain or a field, and directions in which it slides are pinned. That can leave one cell's modulus a fifth too high. The moduli are Voigt's averages, an upper bound. Neighbours are counted within 1.32 times the cation's usual distance to its three nearest anions, and their means are over the cations. The mean bond length averages each kind of bond's median. The formation energy is from the elements' crystals and molecules, whose runs had their own cutoff and k-meshes, with no correction. The electrons' responses are plain r²SCAN's. The spectrum is of independent electrons on a finer mesh, with the empty bands raised by HSE06's shift. Tauc's line is fitted where α is 30,000 to 200,000 per cm, and no gap is given where it ends well below the cells' lowest transitions. The index is at 633 nm, from ε∞ in a finite field, with that spectrum's dispersion.", "check_against_measurements": {"summary": "Against measurements on dense films and bulk glasses of oxides and oxynitrides, this method's mean error, and its root-mean-square error in a change, were: density 1% low and 5% (45 cases); Young's modulus 18% low and 21% (29 cases); index 1% high and 3% (34 cases); dielectric constant κ 3% low and 37% (76 cases); Tauc gap 13% low and 23% (31 cases, and 1 with no value). Over amorphous materials of all sorts, they were 1% high and 2% for 50 bond lengths, and 1% high and 13% for 53 coordination numbers. No formation energy or thermal conductivity was compared.", "properties": {"density": {"bar": "met", "least_change_taken_as_resolved": "12%"}, "Young's modulus": {"bar": "missed, with an error in a change of 21% (23% among films), against a bar of 11% and 64% for predicting no change", "least_change_taken_as_resolved": "26%"}, "refractive index": {"bar": "missed, with an error in a change of 4.1% among films, against a bar of 3.5% and 19% for predicting no change", "least_change_taken_as_resolved": "7%"}, "dielectric constant κ": {"bar": "missed, with an error in a change of 37% (45% among films), against a bar of 15% and 90% for predicting no change", "least_change_taken_as_resolved": "57%"}, "Tauc gap": {"bar": "missed, with an error in a change of 23%, against a bar of 9% and 39% for predicting no change", "least_change_taken_as_resolved": "26%"}, "mean bond length": {"bar": "missed, with an error in a change of 2.7% among films, against a bar of 2% and 22% for predicting no change", "least_change_taken_as_resolved": "4%"}, "mean coordination number": {"bar": "missed, with an error in a change of 13% (15% among films), against a bar of 10% and 69% for predicting no change", "least_change_taken_as_resolved": "17%"}}}, "atoms_in_the_cell": {"Al": 15, "N": 11, "O": 54, "Si": 24}, "density_g_per_cm3": 2.598, "youngs_modulus_gpa": 109.766, "mean_coordination": 4.051, "mean_bond_length_angstrom": 1.709, "formation_energy_ev_per_atom": -2.647, "static_dielectric_constant": 5.461, "refractive_index": 1.617, "tauc_gap_ev": 5.565, "bulk_modulus_gpa": 78.154, "shear_modulus_gpa": 43.354, "electronic_dielectric_constant": 2.575, "hse06_gap_between_levels_at_gamma_ev": 4.379, "failures": [], "structure_from_the_learned_potential": {"cubic_cell_side_angstrom": 11.038, "positions_angstrom": {"Al": [[7.324, 2.907, 10.108], [4.8, 10.741, 1.087], [9.675, 2.138, 9.072], [7.09, 2.522, 5.009], [5.084, 2.858, 0.666], [10.74, 2.278, 5.979], [2.71, 6.698, 3.756], [2.901, 7.674, 9.399], [5.495, 4.081, 8.568], [8.002, 3.817, 2.09], [2.686, 6.758, 0.942], [10.097, 4.239, 0.399], [8.246, 8.827, 8.716], [4.637, 1.035, 9.391], [8.569, 6.435, 2.429]], "N": [[5.366, 2.655, 9.847], [4.247, 6.374, 4.802], [2.497, 6.132, 10.34], [9.945, 8.08, 8.441], [7.05, 6.628, 5.51], [0.217, 5.94, 7.061], [1.775, 7.93, 7.968], [0.906, 4.183, 0.395], [3.236, 10.517, 1.986], [2.91, 0.926, 8.752], [7.993, 4.033, 5.61]], "O": [[0.237, 1.671, 9.084], [0.065, 0.945, 2.222], [3.039, 1.615, 3.698], [5.153, 0.366, 7.675], [8.202, 1.208, 9.813], [2.474, 5.514, 2.274], [7.726, 10.321, 7.986], [2.583, 5.544, 6.739], [1.657, 7.234, 5.016], [9.539, 2.79, 7.386], [1.163, 3.258, 2.804], [1.566, 4.14, 8.719], [10.202, 2.34, 4.332], [1.487, 0.505, 11.013], [10.025, 10.895, 0.036], [5.664, 8.444, 3.877], [7.541, 2.357, 3.198], [3.521, 1.835, 6.258], [4.895, 4.441, 6.972], [7.225, 3.507, 8.314], [4.314, 10.585, 4.425], [7.923, 0.59, 1.314], [2.77, 8.493, 0.081], [3.317, 3.981, 4.825], [7.269, 1.272, 6.237], [9.702, 3.11, 1.85], [6.792, 10.991, 3.647], [7.866, 9.541, 10.614], [5.42, 2.519, 4.57], [6.079, 7.506, 0.05], [4.534, 7.785, 8.925], [8.866, 5.431, 7.906], [6.854, 3.39, 0.78], [2.662, 10.392, 6.565], [7.149, 7.544, 8.728], [4.965, 10.84, 10.468], [6.285, 9.844, 5.92], [7.336, 5.112, 3.149], [9.311, 6.19, 4.007], [10.772, 5.715, 9.73], [3.508, 3.38, 1.221], [2.626, 7.877, 2.395], [0.971, 3.412, 6.207], [0.731, 9.546, 1.469], [9.141, 3.422, 10.171], [6.042, 9.638, 1.557], [0.709, 10.201, 8.899], [8.925, 5.289, 1.169], [0.395, 0.738, 6.208], [8.058, 7.939, 1.783], [5.452, 1.327, 1.715], [0.277, 9.261, 6.368], [5.668, 5.466, 9.548], [1.658, 10.41, 4.225]], "Si": [[5.728, 7.124, 4.791], [8.385, 4.033, 7.246], [6.901, 1.042, 2.471], [1.226, 4.57, 7.21], [10.806, 2.412, 2.865], [10.144, 6.359, 8.302], [5.844, 7.061, 9.507], [1.266, 5.061, 10.038], [1.52, 6.964, 6.589], [3.015, 0.007, 3.568], [0.304, 11.036, 0.957], [2.054, 3.964, 1.648], [8.445, 0.03, 10.95], [0.364, 8.915, 7.994], [3.949, 5.057, 5.856], [7.983, 5.512, 4.711], [5.79, 9.971, 4.401], [3.478, 0.566, 7.222], [2.318, 9.243, 1.474], [6.982, 8.604, 0.802], [6.697, 11.006, 6.974], [3.86, 2.453, 4.809], [1.381, 0.591, 9.374], [1.203, 10.478, 5.798]]}}, "structure_relaxed_by_dft": {"cubic_cell_side_angstrom": 11.025, "positions_angstrom": {"Al": [[7.308, 2.914, 10.099], [4.803, 10.733, 1.083], [9.653, 2.141, 9.058], [7.084, 2.523, 4.998], [5.079, 2.862, 0.672], [10.716, 2.269, 5.97], [2.704, 6.683, 3.748], [2.902, 7.656, 9.386], [5.48, 4.063, 8.562], [7.995, 3.832, 2.083], [2.691, 6.746, 0.935], [10.086, 4.262, 0.376], [8.239, 8.815, 8.717], [4.629, 1.033, 9.373], [8.565, 6.438, 2.434]], "N": [[5.356, 2.65, 9.842], [4.246, 6.365, 4.797], [2.521, 6.105, 10.319], [9.937, 8.066, 8.45], [7.051, 6.643, 5.516], [0.22, 5.929, 7.069], [1.778, 7.922, 7.957], [0.908, 4.169, 0.403], [3.234, 10.506, 1.974], [2.904, 0.929, 8.732], [7.979, 4.036, 5.603]], "O": [[0.224, 1.666, 9.065], [0.062, 0.944, 2.218], [3.022, 1.617, 3.682], [5.15, 0.37, 7.664], [8.185, 1.21, 9.797], [2.476, 5.509, 2.278], [7.724, 10.307, 7.98], [2.579, 5.532, 6.735], [1.653, 7.218, 5.01], [9.524, 2.786, 7.373], [1.149, 3.264, 2.822], [1.559, 4.117, 8.706], [10.168, 2.328, 4.327], [1.486, 0.521, 11.0], [10.01, 10.875, 0.03], [5.649, 8.433, 3.867], [7.536, 2.374, 3.195], [3.512, 1.83, 6.24], [4.888, 4.423, 6.963], [7.208, 3.495, 8.303], [4.316, 10.59, 4.413], [7.918, 0.595, 1.311], [2.773, 8.475, 0.075], [3.306, 3.98, 4.811], [7.258, 1.277, 6.228], [9.686, 3.117, 1.839], [6.799, 10.978, 3.64], [7.85, 9.528, 10.598], [5.414, 2.517, 4.555], [6.066, 7.493, 0.058], [4.536, 7.765, 8.905], [8.854, 5.414, 7.911], [6.843, 3.392, 0.783], [2.664, 10.364, 6.545], [7.158, 7.523, 8.731], [4.959, 10.822, 10.447], [6.273, 9.832, 5.912], [7.321, 5.127, 3.147], [9.309, 6.186, 4.012], [10.758, 5.687, 9.735], [3.509, 3.375, 1.238], [2.628, 7.864, 2.391], [0.965, 3.4, 6.189], [0.73, 9.528, 1.456], [9.122, 3.421, 10.157], [6.033, 9.627, 1.559], [0.711, 10.19, 8.895], [8.919, 5.301, 1.169], [0.4, 0.735, 6.202], [8.064, 7.942, 1.775], [5.449, 1.33, 1.714], [0.27, 9.24, 6.365], [5.67, 5.447, 9.542], [1.654, 10.389, 4.213]], "Si": [[5.725, 7.121, 4.795], [8.366, 4.026, 7.238], [6.902, 1.053, 2.471], [1.219, 4.553, 7.2], [10.78, 2.413, 2.86], [10.127, 6.348, 8.307], [5.844, 7.044, 9.498], [1.284, 5.04, 10.032], [1.52, 6.952, 6.587], [3.008, 0.006, 3.554], [0.304, 11.022, 0.953], [2.048, 3.955, 1.662], [8.431, 0.033, 10.934], [0.366, 8.902, 7.995], [3.944, 5.049, 5.849], [7.972, 5.519, 4.718], [5.787, 9.963, 4.389], [3.47, 0.561, 7.203], [2.321, 9.228, 1.466], [6.975, 8.594, 0.802], [6.69, 10.994, 6.965], [3.85, 2.452, 4.791], [1.378, 0.598, 9.36], [1.197, 10.455, 5.786]]}}, "run_times": ["melt and quench on the learned potential PET-MAD-S 1.6 (with VASP's single points, to correct its pressure), 6 runs (99 to 104 atoms): 7,264 to 8,167 s each on 4 vCPUs (AMD EPYC).", "r²SCAN+rVV10 relaxation in VASP, 6 runs (99 to 104 atoms): 164 to 394 s each on 16 vCPUs (AMD EPYC, Intel Xeon).", "r²SCAN response to a field in VASP, 4 runs (99 to 104 atoms): 750 to 1,029 s each on 16 vCPUs (AMD EPYC, Intel Xeon).", "r²SCAN+rVV10 force constants in VASP, 4 runs (99 to 104 atoms): 343 to 739 s each on 16 vCPUs (AMD EPYC, Intel Xeon).", "r²SCAN+rVV10 elastic constants in VASP, 6 runs (99 to 104 atoms): 560 to 1,049 s each on 16 vCPUs (AMD EPYC, Intel Xeon).", "HSE06 levels in VASP, 4 runs (99 to 104 atoms): 120 to 138 s each on 16 vCPUs (AMD EPYC, Intel Xeon).", "r²SCAN optical spectrum in VASP, 4 runs (99 to 104 atoms): 279 to 564 s each on 16 vCPUs (AMD EPYC, Intel Xeon).", "r²SCAN response to a field in VASP (again, by damped steps, as the Born charges had missed their sum rule) (104 atoms): 2,268 s on 16 vCPUs (AMD EPYC)."]}